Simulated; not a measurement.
{"formula": "Ba3GeO", "space_group": "Pnma", "property": "pair of antisites", "of": {"defect": "Ba and Ge on each other's sites", "charge": 0}, "method": {"name": "r²SCAN+rVV10 supercell, relaxed in a fixed cell", "program": "dft", "known_error": "It wasn't checked against measurement; in seven tests a larger cell changed it by up to 0.34 eV, and may change it by more where the two atoms aren't neighbours or leave their sites."}, "notes": ["DFT relaxed at least one pair, and any others may have been relaxed only by a learned potential (PET-OMat).", "Only the neutral defect was calculated, though in a crystal with a gap a charged one may cost less."], "caution": "Some of these results are doubtful; see the notes after them.", "structure": {"cell": {"a": 7.582, "b": 10.701, "c": 7.513}, "sites": [["Ba", "4c", 0.0147, 0.25, 0.0733], ["Ba", "8d", 0.2171, 0.0381, 0.7162], ["Ge", "4c", 0.4706, 0.25, 0.9903], ["O", "4a", 0, 0, 0]], "relaxed_in": "r²SCAN+rVV10", "starting_structure": "a calculated one from the Materials Project"}, "values": {"energy_to_exchange_two_nearby_atoms_eV": null}, "ground_state": {"method": "r²SCAN+rVV10", "program": "dft", "energy_above_hull_meV_per_atom": 0, "magnetic_order": "none"}, "notes_on_the_results": {"notes": ["Its energy isn't settled. No pair that was calculated stays exchanged: on relaxing, an atom goes back to its own site.", "The remaining notes are on the crystal's structure and ground state.", "In r²SCAN+rVV10, a gap as narrow as this crystal's is often half the real one, or less."]}, "run_times": {"this_property": ["The learned potential PET-OMat, relaxations of a supercell with an antisite pair, 2 runs (60 atoms): 66 s (5 defect positions) and 2.2 min (3 defect positions) on 16 vCPUs (AMD EPYC).", "r²SCAN+rVV10 relaxation in a fixed cell, 7 runs (60 atoms, 9 k-points): from 28 min (23 steps) to 98 min (36 steps) on 16 vCPUs, summing to 6.6 h.", "r²SCAN+rVV10 single point, 15 runs: from 52 s (20 atoms, 72 k-points) to 26 min (60 atoms, 9 k-points, spin-polarised) on 16 vCPUs, summing to 2.8 h.", "r²SCAN+rVV10 single point (20 atoms, 3×3×3 k-mesh): 32 s on 4 vCPUs (Intel Xeon).", "Together these used 150 vCPU-hours.", "Its runs, timed or not, include those on the perfect crystal."]}}